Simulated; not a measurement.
{"formula": "VFe2B4", "space_group": "Immm", "property": "magnetocrystalline anisotropy and orbital moments", "method": {"name": "r²SCAN with spin–orbit coupling, in the projected form, by second variation, summed by tetrahedra, without the spins' canting", "program": "dft", "known_error": "On 20 ferromagnetic metals in our tests, given their measured structures and orders, it had the measured easy direction for 16 and the anisotropy constant within a factor of two for 10, but another order can reverse its sign. r²SCAN has no unique form for spins that can tilt. On 60 random magnets with small cells, in the DFT code but with smearing, older PAW data and coarser k-meshes, the spin–orbit part in its multicollinear form, which we trust less, differed from the projected form's by a median of 21%, and had the other sign for 6."}, "notes": ["The anisotropy is for 0 K, and includes the dipolar energy. We haven't tested the orbital moments against measurements.", "An element's sites are numbered as they come in the structure.", "The remaining notes are on the crystal's structure and ground state.", "r²SCAN puts the magnetic metals Cr, Fe and Co too low in energy beside many of their compounds, so one that has been made can seem unstable, most of all where that element is among its competing phases.", "r²SCAN can give a metal moments that are too large, or that the real one lacks, and can choose the wrong order."], "caution": "The crystal's structure or ground state is in some doubt; see the notes after the results.", "structure": {"cell": {"a": 2.94, "b": 2.986, "c": 12.708}, "sites": [["V", "2a", 0, 0, 0], ["Fe", "4j", 0.5, 0, 0.1864], ["B", "4i", 0, 0, 0.4321], ["B", "4j", 0.5, 0, 0.3577]], "relaxed_in": "r²SCAN", "starting_structure": "a calculated one, made by putting other elements into a structure from the Materials Project or the Crystallography Open Database and relaxing it with the learned potential PET-OMat"}, "values": {"anisotropy_constant_MJ_per_m3": 0.077, "anisotropy_energy_meV_per_magnetic_atom": 0.013, "easy_axis": "a", "hard_axis": "[0 1 −0.57]", "direction_is_clear_of_the_k_point_error": true, "orbital_moments_μB": {"spins along a": {"Fe": 0.033}, "spins along [0 1 0.10]": {"Fe": 0.037}}}, "ground_state": {"method": "r²SCAN", "program": "dft", "energy_above_hull_meV_per_atom": 3, "magnetic_order": "antiferromagnetic"}, "notes_on_the_results": {"notes": ["In the calculated order, spins are opposed in 1/4 of the Fe–Fe pairs at 2.65 Å and in none at 2.94 Å. The real crystal's pattern can be another.", "Spin–orbit coupling is added to the collinear state by second variation. In r²SCAN the spin moments within atomic spheres are Fe ±2.16 and ±1.93; B2 ±0.03 μB.", "The easiest direction is a. Spins along [0 1 0.10] cost 0.0134 meV per magnetic atom more, and along [0 1 −0.57], the hardest, 0.0698. The barrier between the first two is K = 0.077 MJ/m³, to within about 0.008 from the k-points and how they are summed. The order has less symmetry than the crystal, and these directions are for one of its domains.", "In meV per magnetic atom, the energy along [0 1 0.10] less that along a is made of −0.0163 from spin–orbit coupling in second variation with smearing, −0.0002 from removing the smearing and +0.0299 from the dipolar fields between the atoms (without a sample's shape). Half the change in each element's spin–orbit energy is V −0.0102, Fe −0.0058, B +0.0001. That splits what two elements cause together equally between them, and would add up to the first part if second order were exact.", "Orbital moments are means over a site's atoms, projected on orthogonalised (Löwdin) atomic orbitals, in second variation, and positive where parallel to the atom's spin.", "The dipolar part is summed over the spin density of the run without spin–orbit coupling. It leaves out each atom's field on itself, taking an atom to be all the points that lie nearest to it. With touching spheres as the atoms, it would be +0.0305 meV per magnetic atom, in place of +0.0299.", "In its projected form, r²SCAN sees the spin density only along the direction that is being tested, so a tilt of the spins away from that direction has no exchange field. Symmetry lets the spins cant when they lie along some of these directions. The projected form leaves out the energy of that canting, which can exceed the whole anisotropy, and reverse its sign.", "The finest k-mesh has 1,440 points. The directions' energies are summed on it by tetrahedra, which have no smearing but converge more slowly with the k-mesh. The density, the spin and orbital moments and the elements' shares have a Gaussian smearing of 0.1 eV. The PAW data and the cutoff, of 561 eV, are the defaults of the DFT code.", "The remaining notes are on the crystal's structure and ground state.", "In its magnetic order, a distortion shifts atoms by up to 0.04 Å, which is averaged out in the structure that is given."]}, "run_times": {"this_property": ["r²SCAN single point (28 atoms, 180 k-points, spin-polarised): 32 s on 8 vCPUs (Intel Xeon).", "NumPy and SciPy, dipolar sum over the spin density: 8 s on 8 vCPUs (Intel Xeon).", "r²SCAN single point with force-theorem magnetic anisotropy, continued from the converged state (28 atoms, 180 k-points, 1,440-point k-mesh for the non-self-consistent bands, spin-polarised): 13 min on 8 vCPUs (Intel Xeon).", "Together these used 1.9 vCPU-hours."]}}